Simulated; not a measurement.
{"formula": "Cd2PdBr8", "space_group": "C2/m", "property": "electric field gradients and quadrupole couplings", "method": {"name": "r²SCAN+rVV10", "program": "dft", "known_error": "In our tests on 74 crystals, 83 quadrupole couplings of various elements lay typically 10% from the measured ones, and within 25% four times in five, though small ones can be far off."}, "notes": ["The gradients are for atoms at rest. Vzz is the tensor's principal value of largest size. A coupling is the size of eQVzz/h, for the isotope's tabulated quadrupole moment Q (Stone, IAEA, INDC(NDS)-0833, 2021). A site's number counts its element's sites in the structure's order."], "caution": "Some of these results are doubtful; see the notes after them.", "structure": {"cell": {"a": 13.833, "b": 7.104, "c": 6.739, "beta": 93.78}, "sites": [["Cd", "4i", 0.1542, 0, 0.4877], ["Pd", "2a", 0, 0, 0], ["Br", "4i", 0.1662, 0, 0.8767], ["Br", "4i", 0.3297, 0, 0.3909], ["Br", "8j", 0.0558, 0.2461, 0.2458]], "relaxed_in": "r²SCAN+rVV10", "starting_structure": "a calculated one from the Alexandria database"}, "values": {"sites": {"Cd": {"Vzz_1e21_V_per_m2": 8.58, "asymmetry": 0.22}, "Pd": {"Vzz_1e21_V_per_m2": null}, "Br1": {"Vzz_1e21_V_per_m2": 46.0, "asymmetry": 0.88, "Vzz_axis": "towards a neighbouring Pd", "isotope": "79Br", "quadrupole_coupling_size_MHz": 343, "highest_NQR_line_MHz": 193}, "Br2": {"Vzz_1e21_V_per_m2": 20.3, "asymmetry": 0.12, "Vzz_axis": "towards a neighbouring Cd", "isotope": "79Br", "quadrupole_coupling_size_MHz": 152, "highest_NQR_line_MHz": 76.0}, "Br3": {"Vzz_1e21_V_per_m2": 46.3, "asymmetry": 0.67, "Vzz_axis": "towards a neighbouring Pd", "isotope": "79Br", "quadrupole_coupling_size_MHz": 345, "highest_NQR_line_MHz": 185}}}, "ground_state": {"method": "r²SCAN+rVV10", "program": "dft", "energy_above_hull_meV_per_atom": 74, "magnetic_order": "none"}, "notes_on_the_results": {"notes": ["In 10²¹ V/m², Vzz comes out as +3.54 (asymmetry 0.16) at Pd. That isn't given as a value, since it's what is left of large parts that cancel, on which our codes have disagreed.", "By Löwdin's projections, Br1's p orbital along the axis of Vzz holds 1.52 electrons, and the two across it 1.91 each on average; Br2's p orbital along the axis of Vzz holds 1.76 electrons, and the two across it 1.90 each on average; Br3's p orbital along the axis of Vzz holds 1.51 electrons, and the two across it 1.91 each on average. These counts move charge from anions to cations, so they compare only between sites with like neighbours, and to about 0.03 electron. In our tests such counts followed large changes of a gradient, but not always those of about 10%.", "Where the asymmetry is near 1, Vzz's sign and axis say little.", "The remaining notes are on the crystal's structure and ground state.", "In our tests on compounds of Rh, Ir, Pd, Pt or Au with oxygen or a halogen, so narrow a gap in r²SCAN+rVV10 was typically 45 to 65% narrower than HSE06's, which may itself be too wide."]}, "run_times": {"this_property": ["r²SCAN+rVV10 single point with electric field gradients (11 atoms, 135 k-points): 14 s on 16 vCPUs (Intel Xeon).", "r²SCAN+rVV10 single point (11 atoms, 135 k-points): 11 s on 16 vCPUs (Intel Xeon).", "Together these used 6.7 vCPU-minutes."]}}